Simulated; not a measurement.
{"formula": "LiF", "space_group": "Fm-3m", "property": "relaxed structure and ground state", "method": {"name": "PBEsol", "program": "dft", "in_general": "The crystal is relaxed with density functional theory in a plane-wave PAW code, using PBEsol, a GGA functional, with spin. DFT starts from a learned potential's guess (PET-MAD or PET-OMat) where that lies near the starting structure, and from the starting structure too where the guess goes far. A few collinear magnetic orders are tried wherever a moment survives, and the relaxation keeps the starting symmetry unless such an order lowers it. All this is at 0 K, for perfectly ordered crystals, without zero-point energy, spin–orbit coupling, a Hubbard U or long-range dispersion forces."}, "structure": {"cell": {"a": 4.007}, "sites": [["Li", "4a", 0, 0, 0], ["F", "4b", 0.5, 0.5, 0.5]], "relaxed_in": "PBEsol", "starting_structure": "a measured one from the Crystallography Open Database", "before_relaxation": {"space_group": "Fm-3m", "cell": {"a": 4.028}, "sites": [["Li", "4a", 0, 0, 0], ["F", "4b", 0.5, 0.5, 0.5]]}}, "values": {"volume_Å3_per_atom": 8.04, "density_g_per_cm3": 2.68, "formation_energy_eV_per_atom": -2.956, "band_gap_eV": 9.05, "least_direct_gap_eV": 9.05, "magnetic_order": "none"}, "measured": ["Measured at an unlisted temperature: a = 4.028 Å (Ott, Zeitschrift für Kristallographie, 1926; COD 1010990). Cells that old were often given in kX units, and so may be 0.2% too short. The relaxed volume is 1.6% smaller."], "notes_on_the_results": {"notes": ["Relaxed LiF: space group Fm-3m, 2 atoms in the primitive cell, 8.04 Å³ per atom, 2.68 g/cm³", "Neighbours: Li has 6 F at 2.00 Å [LiF₆ octahedron]. F has 6 Li at 2.00 Å. The shortest Li–Li distance is 2.83 Å.", "Formation energy: −2.956 eV per atom, from bcc Li (space group Im-3m) and F₂ molecules.", "Magnetism: no moments survive from a start with parallel spins.", "Band gap (PBEsol): 9.05 eV, direct, at Γ."]}, "run_times": {"this_calculation": ["PBEsol single point, 2 runs (2 atoms): 1 s (13×13×13 k-mesh) and 3 s (8×8×8 k-mesh, spin-polarised) on 4 vCPUs (Intel Xeon).", "PBEsol relaxation (2 atoms, 8×8×8 k-mesh, 4 steps): 2 s on 4 vCPUs (Intel Xeon).", "PBEsol single point with band energies, 2 runs (2 atoms, 8×8×8 k-mesh): 1 s (bands at 133 k-points) and 1 s (bands at 9 k-points) on 4 vCPUs (Intel Xeon).", "Together these used 32 vCPU-seconds."]}}